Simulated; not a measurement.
{"formula": "C8H16CuF6N4O4V", "space_group": "P2/c", "property": "orbital make-up of the electronic states", "method": {"name": "r²SCAN+rVV10, with Löwdin's projections of the states", "program": "our DFT code", "known_error": "In our tests on 61 crystals, our DFT code and VASP agreed within 0.05 eV on a centre and 1 point on a share nine times in ten, but another choice of orbitals often changes a share by 10 to 60% of itself, and typically moves a centre by 0.1 eV, or by 0.3 for an early metal's d and 0.7 for a metal's p."}, "notes": ["Our DFT code projects the states on free atoms' orbitals, made orthogonal by Löwdin's method, and our own script averages over energy, so counts and shares are approximate.", "A shell's centre is the mean energy of the middle 80% of its filled states, over all its element's atoms, and its marks are the means around their 10% and 90% points. Its count includes its share of the bonds, so a formally empty shell has one too.", "What a shell has below the lowest energy that is counted, as in the 2s bands of N, O and F, is left out, so its count can be short.", "Energies are from the valence-band top, and states are counted down to −12 eV. A shell may have gaps between its marks, so its centre is a mean and needn't be a level. Weight in a distant band can pull a mark far out, and the centre too.", "The shares of the highest filled and the lowest empty state are means over any states that are degenerate with them. Those within 0.3 eV can differ, since a flatter band nearby can outweigh that state.", "The rest of the states lies in shells that aren't named, such as most elements' outer s, or in no orbital, as between the atoms. Most metals' empty p shells aren't projected on, so their neighbours' counts and shares take in part of that weight.", "The remaining notes are on the crystal's structure and ground state.", "Without a U, the gap in r²SCAN+rVV10 of a compound with moments on an open d shell can be several times too narrow.", "r²SCAN+rVV10 can choose the wrong magnetic order, or give one to a crystal that really has none."], "caution": "The crystal's structure or ground state is in some doubt; see the notes after the results.", "structure": {"cell": {"a": 8.31, "b": 9.718, "c": 9.62, "beta": 91.9}, "sites": [["N", "4g", 0.0016, 0.1007, 0.1016], ["N", "4g", 0.0036, 0.3974, 0.1002], ["H", "4g", 0.1626, 0.2955, 0.5305], ["H", "4g", 0.1694, 0.4773, 0.7081], ["H", "4g", 0.1851, 0.0084, 0.8116], ["H", "4g", 0.1877, 0.19, 0.9941], ["H", "4g", 0.371, 0.0689, 0.666], ["H", "4g", 0.3717, 0.3512, 0.9502], ["H", "4g", 0.3766, 0.1671, 0.545], ["H", "4g", 0.3803, 0.4709, 0.8478], ["Cu", "2e", 0, 0.2503, 0.25], ["V", "2f", 0.5, 0.2344, 0.25], ["C", "4g", 0.0893, 0.3865, 0.5152], ["C", "4g", 0.0931, 0.4891, 0.6155], ["C", "4g", 0.1014, 0.0047, 0.8952], ["C", "4g", 0.1029, 0.1058, 0.9968], ["O", "4g", 0.3024, 0.131, 0.6115], ["O", "4g", 0.3041, 0.4117, 0.8936], ["F", "2f", 0.5, 0.0423, 0.25], ["F", "2f", 0.5, 0.425, 0.25], ["F", "4g", 0.2786, 0.2359, 0.266], ["F", "4g", 0.4679, 0.2304, 0.0614]], "relaxed_in": "r²SCAN+rVV10", "starting_structure": "a measured one from the Crystallography Open Database"}, "values": {"filled_shells": {"N 2p": {"electrons_per_atom": 3.2, "centre_eV": -5.56, "lower_mark_eV": -9.1, "upper_mark_eV": -2.7}, "H 1s": {"electrons_per_atom": 0.5, "centre_eV": -6.82, "lower_mark_eV": -8.7, "upper_mark_eV": -4.4}, "Cu 3d": {"electrons_per_atom": 9.3, "centre_eV": -2.8, "lower_mark_eV": -5.2, "upper_mark_eV": -1.4}, "V 3d": {"electrons_per_atom": 2.7, "centre_eV": -4.38, "lower_mark_eV": -6.6, "upper_mark_eV": 0.0}, "C 2p": {"electrons_per_atom": 2.4, "centre_eV": -5.85, "lower_mark_eV": -9.1, "upper_mark_eV": -2.2}, "O 2p": {"electrons_per_atom": 5.1, "centre_eV": -3.67, "lower_mark_eV": -7.7, "upper_mark_eV": -1.3}, "F 2p": {"electrons_per_atom": 5.6, "centre_eV": -4.63, "lower_mark_eV": -6.3, "upper_mark_eV": -3.3}}, "shares_within_0.3_eV_of_the_valence_band_top_percent": {"V 3d": 74, "F 2p": 23, "O 2p": 1, "the rest": 2}, "shares_within_0.3_eV_of_the_conduction_band_bottom_percent": {"V 3d": 52, "Cu 3d": 19, "F 2p": 12, "N 2p": 8, "C 2p": 1, "H 1s": 1, "the rest": 5}, "shares_of_the_highest_filled_state_percent": {"V 3d": 74, "F 2p": 23, "O 2p": 1, "the rest": 2}, "shares_of_the_lowest_empty_state_percent": {"V 3d": 76, "F 2p": 18, "Cu 3d": 2, "N 2p": 1, "H 1s": 1, "C 2p": 1, "the rest": 2}}, "ground_state": {"method": "r²SCAN+rVV10", "program": "our DFT code", "energy_above_hull_meV_per_atom": 207, "magnetic_order": "antiferromagnetic", "kind_of_order_is_decided_in_this_method": false}, "notes_on_the_results": {"notes": ["The remaining notes are on the crystal's structure and ground state.", "The crystal's relaxation began in space group P4/nbm with 80 atoms in the primitive cell, and didn't keep that symmetry.", "The magnetic order is undecided, since the lowest states are too close to rank with confidence."]}, "run_times": {"this_property": ["Our DFT code, r²SCAN+rVV10 single point with density of states (160 atoms, 3×3×3 k-mesh, 150-point k-mesh for the density of states, spin-polarised): 2.6 h on 16 vCPUs (Intel Xeon)."]}}